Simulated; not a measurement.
{"formula": "Ba3Sb2P", "space_group": "P-62m", "property": "Seebeck coefficient against doping and temperature", "of": {"carriers": "holes"}, "method": {"name": "Boltzmann equation at a constant relaxation time, on HSE06's bands with spin–orbit coupling, as our own script fitted them to its levels and r²SCAN's", "program": "The DFT code and BoltzTraP2 26.3.1", "known_error": "In our tests on 16 doped crystals with gaps under 1 eV in r²SCAN, it missed 66 measured coefficients by 20 μV/K in the median, and nine in ten by under 70."}, "notes": ["BoltzTraP2 interpolated the bands from 236 k-points that symmetry leaves distinct, and misses further points near the edges by about 1 meV.", "The undoped values hang on the gap, and the coefficient above all on the assumption that electrons and holes have the same relaxation time. At 300 K they hold only for a perfect crystal, since a real one's defects can outnumber so few carriers. At 300 K the coefficient can be tens of μV/K off, since the sums count no state over 18 kT from the Fermi level.", "Each mass is that of one parabolic band with as many holes and the same conductivity or Seebeck coefficient. Those are of the holes alone, and count the undoped crystal's own among them.", "The values without an axis are for grains of all orientations side by side.", "While one sign of carrier conducts, the coefficient depends on how the relaxation time changes with energy, and not on its length. The second set of values has scattering in proportion to the density of states, which in doped crystals missed measurements by more, nearly always falling short, and sometimes had the wrong sign.", "The highest power factor is sought among the dopings of 10¹⁷ to 10²¹ per cm³ that give the coefficient the carriers' own sign, and leave the Fermi level within 0.5 eV of the gap.", "Doping only moves the Fermi level in the static crystal's bands, which is crude at 10²¹ per cm³. Phonon drag and polarons are left out, and whether the crystal can be so doped or so heated isn't calculated.", "The remaining notes are on the crystal's structure and ground state.", "Without spin–orbit coupling, a narrow gap in r²SCAN+rVV10 of a compound of Sb, Te, Hg or Tl can be too wide as well as too narrow.", "With spin–orbit coupling a gap in r²SCAN+rVV10 is usually too narrow, so it needn't be nearer the real one than the gap without."], "caution": "Some of these results are doubtful; see the notes after them.", "values": {"net_doping_per_cm3": [1e+18, 1e+19, 1e+20, 1e+21], "seebeck_coefficient_microvolt_per_K": {"300 K": [431, 239, 87, 18], "600 K": [482, 333, 155, 40], "900 K": [-238, 290, 206, 67]}, "seebeck_coefficient_with_scattering_by_density_of_states_microvolt_per_K": {"300 K": [371, 183, 42, -30], "600 K": [423, 266, 89, -35], "900 K": [-169, 242, 132, -19]}, "seebeck_coefficient_by_axis_microvolt_per_K": {"a": {"300 K": [430, 237, 85, -6], "600 K": [518, 327, 147, 19], "900 K": [349, 372, 195, 48]}, "c": {"300 K": [432, 240, 90, 30], "600 K": [454, 337, 161, 52], "900 K": [-355, 235, 215, 78]}}, "conductivity_over_relaxation_time_1e18_per_ohm_m_s": {"300 K": [0.045, 0.44, 3.7, 17], "600 K": [0.039, 0.36, 3.2, 15], "900 K": [0.2, 0.32, 2.5, 13]}, "conductivity_over_relaxation_time_by_axis_1e18_per_ohm_m_s": {"a": {"300 K": [0.031, 0.31, 2.6, 8.6], "600 K": [0.026, 0.25, 2.2, 8.0], "900 K": [0.05, 0.19, 1.6, 7.1]}, "c": {"300 K": [0.071, 0.7, 6.1, 33], "600 K": [0.064, 0.6, 5.4, 29], "900 K": [0.49, 0.57, 4.3, 25]}}, "undoped_seebeck_coefficient_microvolt_per_K": {"300 K": -622, "600 K": -406, "900 K": -339}, "undoped_seebeck_coefficient_with_scattering_by_density_of_states_microvolt_per_K": {"300 K": -633, "600 K": -333, "900 K": -260}, "undoped_seebeck_coefficient_by_axis_microvolt_per_K": {"a": {"300 K": 466, "600 K": 353, "900 K": 277}, "c": {"300 K": -845, "600 K": -535, "900 K": -424}}, "undoped_conductivity_over_relaxation_time_1e18_per_ohm_m_s": {"300 K": 1.3e-05, "600 K": 0.016, "900 K": 0.23}, "undoped_conductivity_over_relaxation_time_by_axis_1e18_per_ohm_m_s": {"a": {"300 K": 3.2e-06, "600 K": 0.0034, "900 K": 0.042}, "c": {"300 K": 3.1e-05, "600 K": 0.041, "900 K": 0.6}}, "undoped_carriers_of_each_sign_per_cm3": {"300 K": 68000000000000.0, "600 K": 1e+17, "900 K": 1.7e+18}, "fermi_level_below_the_valence_band_top_eV": {"300 K": [-0.06, 0.0, 0.11, 0.35], "600 K": [-0.19, -0.07, 0.08, 0.33], "900 K": [-0.29, -0.17, 0.02, 0.29]}, "conductivity_mass_in_electron_masses": {"300 K": [0.63, 0.64, 0.75, 1.7], "600 K": [0.76, 0.77, 0.87, 1.9], "900 K": [1.0, 1.0, 1.1, 2.2]}, "seebeck_mass_in_electron_masses": {"300 K": [0.62, 0.62, 0.66, 0.59], "600 K": [0.66, 0.66, 0.69, 0.67], "900 K": [0.71, 0.72, 0.74, 0.77]}, "highest_power_factor_over_relaxation_time_1e10_W_per_m_K2_s": {"300 K": 3.2, "600 K": 7.8, "900 K": 11}, "doping_at_that_power_factor_per_cm3": {"300 K": 4e+19, "600 K": 1e+20, "900 K": 2e+20}, "seebeck_coefficient_at_that_power_factor_microvolt_per_K": {"300 K": 138, "600 K": 153, "900 K": 166}, "gap_of_these_bands_eV": 0.62}, "structure": {"cell": {"a": 8.974, "c": 6.753}, "sites": [["Ba", "3f", 0.2897, 0, 0], ["Ba", "3g", 0.6623, 0, 0.5], ["Sb", "4h", "1/3", "2/3", 0.2134], ["P", "2e", 0, 0, 0.3303]], "relaxed_in": "r²SCAN+rVV10", "starting_structure": "a calculated one from the Open Quantum Materials Database"}, "ground_state": {"method": "r²SCAN+rVV10", "program": "dft", "energy_above_hull_meV_per_atom": 28, "magnetic_order": "none"}, "notes_on_the_results": {"notes": ["The bands are r²SCAN's, corrected by a fit to HSE06's own levels at 34 k-points. Near the edges the fit misses a point that is left out of it by about 4 meV, on average.", "The bands have a gap of 0.62 eV, against a gap of 0.39 eV in r²SCAN with spin–orbit coupling. HSE06 was made self-consistent on a thin k-mesh, which can widen a narrow gap by about 0.05 eV.", "Within 0.3 eV of their top, the valence bands have maxima at Γ (one valley).", "The undoped crystal's own electrons and holes change the coefficient by 10 μV/K or more up to 10¹⁸ per cm³ at 600 K and up to 10¹⁹ at 900 K, and the second set's often at heavier doping and lower temperature too. Those values, of which some even have their sign reversed, hang on the gap, and on giving electrons and holes the same relaxation time."]}, "run_times": {"this_property": ["r²SCAN single point, 2 runs (12 atoms): 12 s (36 k-points) and 23 s (150 k-points) on 4 vCPUs (AMD EPYC).", "r²SCAN single point with band energies (12 atoms, 80 k-points, bands at 35 k-points): 14 s on 16 vCPUs (AMD EPYC).", "r²SCAN single point with band energies (12 atoms, 80 k-points, bands at 6 k-points): 18 s on 4 vCPUs (AMD EPYC).", "r²SCAN+SOC single point with band energies, 6 runs (12 atoms, 80 k-points): from 15 s (bands at 17 k-points) to 2.5 min (bands at 84 k-points) on 16 vCPUs, summing to 7.0 min.", "Gaussian-process model of a hybrid's correction to the bands, 3 runs: 2 to 3 s each on 4 vCPUs (Intel Xeon), summing to 7 s.", "HSE06+SOC single point with band energies, 2 runs (12 atoms, 12 k-points, light settings): 2.5 min (bands at 12 k-points) and 7.9 min (bands at 18 k-points) on 32 vCPUs.", "BoltzTraP2, band interpolation and Boltzmann transport (12 atoms, 20 bands, 236 irreducible k-points): 10 s on 4 vCPUs (Intel Xeon).", "BoltzTraP2, band interpolation and search for valleys (12 atoms, 20 bands, 236 irreducible k-points): 6 s on 4 vCPUs (Intel Xeon).", "Together these used 7.5 vCPU-hours."]}}